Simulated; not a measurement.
{"formula": "ThP7", "space_group": "P2_12_12_1", "property": "surface energy and work function", "of": {"face": "(0 1 1)", "termination": "half a plane of P, with half a plane of P at 0.12 Å and ThP at 0.55 Å beneath it as cut"}, "method": {"name": "r²SCAN on a slab", "program": "dft"}, "notes": ["The cut isn't flat, but goes round some atoms.", "The cut breaks 9.6 Th–P (2.99 to 3.14 Å) and 4.8 P–P (2.21 Å) bonds per nm², for the two new faces together.", "The slab is bare and stoichiometric. A learned potential (PET-OMat) chose its cut and starting positions, from which r²SCAN relaxed it, with its middle held.", "The values leave out spin–orbit coupling."], "caution": "Some of these results are doubtful; see the notes after them.", "values": {"surface_energy_J_per_m2": null, "work_function_eV": null}, "structure": {"cell": {"a": 5.678, "b": 10.26, "c": 10.45}, "sites": [["Th", "4a", 0.1367, 0.0124, 0.3305], ["P", "4a", 0.0107, 0.7573, 0.4995], ["P", "4a", 0.0482, 0.766, 0.7135], ["P", "4a", 0.0545, 0.0516, 0.0505], ["P", "4a", 0.1371, 0.5588, 0.7414], ["P", "4a", 0.1812, 0.7472, 0.2042], ["P", "4a", 0.2089, 0.5514, 0.9488], ["P", "4a", 0.2317, 0.2421, 0.5006]], "relaxed_in": "r²SCAN", "starting_structure": "a calculated one from the Materials Project", "slab": {"atoms": 64, "thickness_A": 14.6, "surface_cell": {"a": 5.68, "b": 14.65, "gamma": 90.0}}}, "ground_state": {"method": "r²SCAN", "program": "dft", "energy_above_hull_meV_per_atom": 29, "magnetic_order": "none"}, "notes_on_the_results": {"notes": ["More than 3.5 Å below the face, neighbouring atoms move 0.5 Å against each other as the slab relaxes, so it may no longer be a piece of this crystal. So its figures are unreliable, and none is given as a value."], "on_the_method": {"known_error": "None applies, since it gives no value."}}, "run_times": {"this_property": ["The learned potential PET-OMat, first guess at the structure, which DFT may not use (32 atoms): 7 s on 4 vCPUs (AMD EPYC).", "The learned potential PET-OMat, screening and relaxations of candidate slabs, 4 runs: from 1.7 min (at most 112 atoms, 1 face) to 6.5 min (at most 112 atoms, 12 faces) on 16 vCPUs (Intel Xeon), summing to 16 min.", "r²SCAN relaxation in a fixed cell, 5 runs (cell with vacuum): from 61 s (32 atoms, 28 k-points, 8 steps) to 3.2 min (64 atoms, 21 k-points, 7 steps) on 16 vCPUs (Intel Xeon), summing to 8.4 min.", "r²SCAN single point, 8 runs: from 44 s (32 atoms, 60 k-points, cell with vacuum) to 2.7 min (64 atoms, 40 k-points, cell with vacuum) on 16 vCPUs (Intel Xeon), summing to 12 min.", "r²SCAN single point with band energies (32 atoms, 60 k-points, bands at 18 k-points, cell with vacuum): 57 s on 16 vCPUs (Intel Xeon).", "Together these used 9.9 vCPU-hours.", "These runs were for 5 cuts of its faces together."]}}